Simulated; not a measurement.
{"formula": "Mg30NiAlO32", "space_group": "P4/mmm", "property": "relaxed structure and formation energy", "method": {"name": "r²SCAN+U (U = 2.4 eV on Ni)", "program": "dft", "known_error": "On oxides and halides with a U in our tests, it missed measured formation enthalpies by 0.03 eV per atom and volumes by 1% on average. Its competing phases and elements may have used any of our builds. Put on one zero, their energies agreed within 0.13 meV per atom in nine of ten, but about one magnetic run in fifty ended in another state."}, "notes": ["A learned potential took the relaxation's first steps, and DFT finished it. No distortion of lower symmetry was looked for, except any that an order of spins or orbitals brings, so the crystal may be unstable against one.", "The hull is built from a list of measured and predicted phases of these elements, in the same method. Most of those were relaxed by a learned potential and then loosely by DFT, which in a few left the potential's cell as it was.", "The energies of the metals with a U, and of O₂, F₂ and Cl₂, each have a shift that is fitted to measured formation enthalpies.", "A label such as Mg1 counts that element's sites, in the structure's order.", "The formation energy is relative to hcp Mg, Ni's fitted energy, fcc Al and O₂'s fitted energy.", "In our tests on oxides, the gap in r²SCAN with a U missed measured ones by 0.5 eV on average, and was about as often too wide as too narrow.", "r²SCAN+U can choose the wrong magnetic order, or give one to a crystal that really has none."], "caution": "Some of these results are doubtful; see the notes after them.", "structure": {"cell": {"a": 8.423, "c": 8.372}, "sites": [["Mg", "1a", 0, 0, 0], ["Mg", "1c", 0.5, 0.5, 0], ["Mg", "2e", 0, 0.5, 0.5], ["Mg", "2f", 0, 0.5, 0], ["Mg", "4j", 0.2488, 0.2488, 0], ["Mg", "4k", 0.2461, 0.2461, 0.5], ["Mg", "8s", 0.2476, 0, 0.2529], ["Mg", "8t", 0.2485, 0.5, 0.25], ["Ni", "1b", 0, 0, 0.5], ["Al", "1d", 0.5, 0.5, 0.5], ["O", "2g", 0, 0, 0.2439], ["O", "2h", 0.5, 0.5, 0.2632], ["O", "4i", 0, 0.5, 0.2494], ["O", "4l", 0.2514, 0, 0], ["O", "4m", 0.2677, 0, 0.5], ["O", "4n", 0.2531, 0.5, 0], ["O", "4o", 0.2676, 0.5, 0.5], ["O", "8r", 0.2505, 0.2505, 0.2505]], "relaxed_in": "r²SCAN+U (U = 2.4 eV on Ni)", "before_relaxation": {"source": "a calculated one from the Materials Project", "space_group": "P4/mmm", "cell": {"a": 8.524, "c": 8.472}, "sites": [["Mg", "1a", 0, 0, 0], ["Mg", "1c", 0.5, 0.5, 0], ["Mg", "2e", 0, 0.5, 0.5], ["Mg", "2f", 0, 0.5, 0], ["Mg", "4j", 0.2488, 0.2488, 0], ["Mg", "4k", 0.246, 0.246, 0.5], ["Mg", "8s", 0.2475, 0, 0.2527], ["Mg", "8t", 0.2486, 0.5, 0.2501], ["Ni", "1b", 0, 0, 0.5], ["Al", "1d", 0.5, 0.5, 0.5], ["O", "2g", 0, 0, 0.2428], ["O", "2h", 0.5, 0.5, 0.2638], ["O", "4i", 0, 0.5, 0.2497], ["O", "4l", 0.2518, 0, 0], ["O", "4m", 0.2674, 0, 0.5], ["O", "4n", 0.2533, 0.5, 0], ["O", "4o", 0.2679, 0.5, 0.5], ["O", "8r", 0.2504, 0.2504, 0.2505]]}}, "values": {"formation_energy_eV_per_atom": -2.97, "energy_above_hull_meV_per_atom": 42, "band_gap_eV": 1.22, "density_g_per_cm3": 3.71, "volume_Å3_per_atom": 9.28, "magnetic_order": "ferromagnetic", "kind_of_order_is_decided_in_this_method": false, "net_moment_μB_per_formula_unit": 1.0, "dimensions_of_bonding": 3, "is_polar": false, "nearest_neighbours_Å": {"Al–O": 1.96, "Mg–O": 1.96, "Ni–O": 2.14}, "neighbours": {"Mg1, Mg3, Mg4, Mg5, Mg6, Mg7 and Mg8": "6 O at 1.96 to 2.25 Å [MgO₆ octahedron, uneven bonds, angles 80 to 100°]", "Mg2": "6 O (4 at 2.08 and 2 at 2.20 Å) [MgO₆ octahedron]", "Ni": "6 O (2 at 2.14 and 4 at 2.25 Å) [NiO₆ octahedron]", "Al": "6 O (4 at 1.96 and 2 at 1.98 Å) [AlO₆ octahedron]", "O1 and O5": "5 Mg at 1.96 to 2.09 Å and 1 Ni at 2.14 to 2.25 Å", "O2 and O7": "1 Al at 1.96 to 1.98 Å and 5 Mg at 2.10 to 2.25 Å", "O3, O4, O6 and O8": "6 Mg at 2.08 to 2.13 Å"}, "shortest_distances_of_other_pairs_Å": {"Mg–Mg": 2.93, "Mg–Ni": 2.93, "Mg–Al": 2.98}, "lowest_mixture_of_other_formulas": [{"formula": "MgO", "space_group": "Fm-3m", "share_of_atoms": 0.875, "formation_energy_eV_per_atom": -3.047, "structure_is_from": "the Materials Project"}, {"formula": "Mg3NiO4", "space_group": "Pm-3m", "share_of_atoms": 0.062, "formation_energy_eV_per_atom": -2.607, "structure_is_from": "the Materials Project"}, {"formula": "MgAl2O4", "space_group": "Fd-3m", "share_of_atoms": 0.055, "formation_energy_eV_per_atom": -3.339, "structure_is_from": "the Materials Project"}, {"formula": "Ni", "share_of_atoms": 0.008}], "energy_above_that_mixture_meV_per_atom": 42}, "notes_on_the_results": {"notes": ["Through its 6 O, each Mg shares edges with 10 to 12 Mg, 0 to 1 Ni and 0 to 1 Al, and corners with 2 to 6 Mg (Mg–O–Mg 170 to 180°), 0 to 2 Ni and 0 to 2 Al. Through its 6 O, Ni shares edges with 12 Mg, and corners with 6 Mg. Through its 6 O, Al shares edges with 12 Mg, and corners with 6 Mg.", "No other structure of this formula was found to lie lower.", "The lowest calculated mixture of competing phases rests on the fitted energy of Ni, with which that metal's compounds are usually off by 0.1 eV for each of its atoms, and seldom by over 0.3. Alloys and other metal-rich compounds of Ni are left out in r²SCAN+U, and one of them might lower the mixture.", "The magnetic order is undecided, since the lowest states are too close to rank with confidence. The spins lie 8.4 Å or more apart and hardly couple, so they would be paramagnetic at all but the lowest temperatures.", "Occupations of the d shells' natural orbitals, out of 1 for each spin, with U = 2.4 eV on Ni: Ni, majority 1.00, 0.99 × 3, 0.98 and minority 0.99, 0.98 × 2, 0.97, 0.07.", "The electrons with a U may settle in several states, and this is the lowest that a search found in this cell.", "Whether the band gap is direct is left open, since the calculated cell is nearly 32 copies of a smaller one, whose bands it folds together."]}, "run_times": {"relaxation_and_ground_state": ["The learned potential PET-OMat, first guess at the structure, which DFT may not use (64 atoms): 9 s on 4 vCPUs (AMD EPYC).", "r²SCAN+U single point, 14 runs (spin-polarised): from 13 s (64 atoms, 16 k-points, light settings) to 2.5 min (128 atoms, 75 k-points) on 16 vCPUs (Intel Xeon), summing to 11 min.", "r²SCAN+U single point (64 atoms, 3×3×3 k-mesh, light settings): 30 s on 4 vCPUs (Intel Xeon).", "r²SCAN+U search for the lowest filling of the orbitals, 2 runs (64 atoms, 4 k-points, spin-polarised, light settings): 52 s to 2.6 min each on 4 vCPUs (Intel Xeon).", "r²SCAN+U relaxation (64 atoms, 3×3×3 k-mesh, spin-polarised, 5 steps): 36 s on 16 vCPUs (Intel Xeon).", "r²SCAN+U single point with band energies, 2 runs (64 atoms, 150 k-points, spin-polarised): 1.7 min (bands at 28 k-points) and 2.4 min (bands at 53 k-points) on 16 vCPUs (Intel Xeon).", "Together these used 4.4 vCPU-hours."]}}